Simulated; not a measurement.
{"formula": "Sb2(SO4)3", "space_group": "P2_1/c", "property": "point defect", "of": {"defect": "interstitial O"}, "method": {"name": "DD-RSH-CAM supercell at one k-point, with the atoms held where r²SCAN left them after a search in PBEsol, and corrected for its size", "program": "VASP 6.6.1, with our DFT code for the band gap and the permittivities, and pydefect 0.10.1 for the correction"}, "notes": ["Charges from +2 to −2 were calculated, in a supercell of 136 atoms whose images lie 9.6 Å apart. There, at one mean-value k-point, away from Γ, VASP relaxed 16 defect structures with PBEsol, and then, with r²SCAN, the best at each charge that the defect held. A relaxation stops, often at its first step in the second functional, once it is predicted to gain under 4 meV more in the first or 8 meV in the second, and that gain is counted. One that runs out of steps may have up to 50 meV left. The size correction (after Kumagai and Oba) uses a static permittivity of 17 to 26 by axis.", "VASP then ran DD-RSH-CAM on six of the defect's structures and on the perfect cell, with the atoms held. Those are the states that were stable in r²SCAN or might become so, and the hybrid hasn't tested any other charge. The valence-band top is the perfect cell's highest level, moved by r²SCAN's step from its k-point to the true top, and the gap of 7.2 eV is DD-RSH-CAM's by our DFT code. These values leave out spin–orbit coupling, which narrows the ground state's gap by 0.11 eV. DD-RSH-CAM's share of exact exchange falls from 100% at short range to 30% at long range, which is the inverse of the crystal's electronic permittivity, and is half way between at 0.4 Å.", "Only its likeliest places were calculated, so a lower one may have been missed. Only the nearest neighbours are listed, so longer bonds may be left out.", "In our tests on nine oxides of Zn, Cd or main-group metals, DD-RSH-CAM's gap was always wider than the measured one, by 0.7 eV on average. So this gap may be too wide, and levels may lie nearer one edge or both than is given.", "The remaining notes are on the crystal's structure and ground state.", "The gap in r²SCAN is typically 20 to 30% too narrow, by our tests.", "With spin–orbit coupling a gap in r²SCAN is usually too narrow, so it needn't be nearer the real one than the gap without."], "caution": "Some of these results are doubtful; see the notes after them.", "values": {"host_band_gap_eV": 7.22, "stable_charges": [2, 0, -2], "transition_levels": [{"charges": "+2/0", "above_valence_band_eV": 2.5, "below_conduction_band_eV": 4.73}, {"charges": "0/-2", "above_valence_band_eV": 2.64, "below_conduction_band_eV": 4.58}]}, "structure": {"cell": {"a": 13.169, "b": 4.822, "c": 17.804, "beta": 126.43}, "sites": [["Sb", "4e", 0.1223, 0.1969, 0.4429], ["Sb", "4e", 0.3487, 0.0552, 0.7793], ["S", "4e", 0.1625, 0.6297, 0.6091], ["S", "4e", 0.1779, 0.6759, 0.3306], ["S", "4e", 0.4419, 0.0574, 0.6123], ["O", "4e", 0.0524, 0.5058, 0.5981], ["O", "4e", 0.0948, 0.5537, 0.2387], ["O", "4e", 0.1551, 0.5606, 0.3989], ["O", "4e", 0.1361, 0.5912, 0.0705], ["O", "4e", 0.1702, 0.5248, 0.8338], ["O", "4e", 0.2072, 0.057, 0.0666], ["O", "4e", 0.2712, 0.641, 0.7112], ["O", "4e", 0.3128, 0.5882, 0.3714], ["O", "4e", 0.3184, 0.0663, 0.5193], ["O", "4e", 0.4339, 0.5474, 0.1851], ["O", "4e", 0.4701, 0.1115, 0.3938], ["O", "4e", 0.4849, 0.1422, 0.1313]], "relaxed_in": "r²SCAN", "starting_structure": "a calculated one from the Open Quantum Materials Database"}, "ground_state": {"method": "r²SCAN", "program": "our DFT code", "energy_above_hull_meV_per_atom": 0, "magnetic_order": "none"}, "notes_on_the_results": {"notes": ["As the Fermi level rises through the gap, the defect's charge goes from +2 to 0, then −2. (+2/0) lies 2.50 eV above the valence-band top and 4.73 eV below the conduction-band bottom. It takes more than one electron at once (negative U), and there the charge +1 lies 0.63 eV higher. (0/−2) lies 2.64 eV above the valence-band top and 4.58 eV below the conduction-band bottom. It takes more than one electron at once (negative U), and there the charge −1 lies 0.36 eV higher.", "Counting from the valence-band top, the study from r²SCAN's energies, in HSE06's gap of 5.6 eV, has (+2/−1) unsettled at 1.37 eV; (−1/−2) at 1.89 eV. That puts (−1/−2) 3.69 eV below HSE06's conduction-band bottom. That study's energy at a charge of −1 isn't plain r²SCAN's, whose self-interaction tends to spread a carrier. The trapped hole's energy is taken from its orbital, as calculated in the same structure without that carrier.", "At a charge of −2, it has 2 Sb at 1.96 Å, and 2 O atoms have moved 0.9 to 1.2 Å away from it. At a charge of 0, it has 1 O at 1.44 Å. At a charge of +2, it has 1 O at 1.45 Å.", "At a charge of +2, DD-RSH-CAM leaves a force of 1.9 eV/Å, net of any in the perfect cell, on an atom, so that state might gain up to some tenths of an eV by relaxing. With self-interaction taken out, the study in r²SCAN traps a hole 1.89 eV from the valence-band top, at a charge of −1. Methods can differ by half an eV or more on such a carrier, even on one structure.", "The remaining notes are on the crystal's structure and ground state.", "The ground state's band edges weren't searched for again with spin–orbit coupling, so its gap with that may be too wide."], "on_the_method": {"known_error": "This sort of defect wasn't checked systematically, but donors' levels deeper than 0.1 eV were 0.4 eV from measured ones on average, and anion vacancies' 0.2 eV."}}, "run_times": {"this_property": ["Our DFT code, r²SCAN DFPT permittivity and Born charges with their ground state (68 atoms, 12 k-points, further k-points of its own for the field's response): 83 s on 16 vCPUs (AMD EPYC).", "Our DFT code, RPA@r²SCAN dielectric matrix at one q-point with its ground state (68 atoms, 2 k-points, 3,794 empty bands, 100 eV screening cutoff): 10 min on 16 vCPUs (AMD EPYC).", "Our DFT code, DD-RSH-CAM single point (68 atoms, 8 k-points): 4.3 min on 32 vCPUs (AMD EPYC).", "Our DFT code, DD-RSH-CAM's screened stand-in single point with band energies (68 atoms, 8 k-points, bands at 1 k-point): 6.0 min on 32 vCPUs (AMD EPYC).", "Our DFT code, r²SCAN single point (68 atoms, 12 k-points): 13 s on 16 vCPUs (AMD EPYC).", "Our DFT code, HSE06 single point with band energies (68 atoms, 8 k-points, bands at 1 k-point): 5.2 min on 32 vCPUs (AMD EPYC).", "Our DFT code, r²SCAN single point with band energies (68 atoms, 30 k-points, bands at 4 k-points): 21 s on 16 vCPUs (AMD EPYC).", "Our DFT code, r²SCAN DFPT Γ-point phonons, permittivity and Born charges with their ground state (68 atoms, 12 k-points, further k-points of its own for the field's response): 7.2 min on 16 vCPUs (AMD EPYC).", "pydefect, finite-size charge corrections, 25 runs: 2 to 6 s each on 4 vCPUs, summing to 71 s.", "Its runs, timed or not, include those on the perfect crystal, and the semilocal search for the defect's structures."]}}